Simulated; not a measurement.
{"formula": "CsBSe3", "space_group": "P2_1/c", "property": "electric field gradients and quadrupole couplings", "method": {"name": "r²SCAN+rVV10", "program": "dft", "known_error": "In our tests on 74 crystals, 83 quadrupole couplings of various elements lay typically 10% from the measured ones, and within 25% four times in five, though small ones can be far off."}, "notes": ["The gradients are for atoms at rest. Vzz is the tensor's principal value of largest size. A coupling is the size of eQVzz/h, for the isotope's tabulated quadrupole moment Q (Stone, IAEA, INDC(NDS)-0833, 2021). A site's number counts its element's sites in the structure's order.", "The remaining notes are on the crystal's structure and ground state.", "The gap in r²SCAN+rVV10 is typically 20 to 30% too narrow, by our tests."], "caution": "Some of these results are doubtful; see the notes after them.", "structure": {"cell": {"a": 7.515, "b": 12.747, "c": 6.162, "beta": 107.02}, "sites": [["Cs", "4e", 0.241, 0.0768, 0.2879], ["B", "4e", 0.2011, 0.7297, 0.1542], ["Se", "4e", 0.0437, 0.6935, 0.8315], ["Se", "4e", 0.2959, 0.5923, 0.3189], ["Se", "4e", 0.4382, 0.6824, 0.6622]], "relaxed_in": "r²SCAN+rVV10", "starting_structure": "a measured one from the Crystallography Open Database"}, "values": {"sites": {"Cs": {"Vzz_1e21_V_per_m2": 5.75, "asymmetry": 0.61, "isotope": "133Cs", "quadrupole_coupling_size_MHz": 0.477, "highest_NQR_line_MHz": 0.098}, "B": {"Vzz_1e21_V_per_m2": -0.32, "asymmetry": 0.07, "Vzz_axis": "at 25° to its shortest bond (to Se)", "isotope": "11B", "quadrupole_coupling_size_MHz": 0.316, "highest_NQR_line_MHz": 0.158}, "Se1": {"Vzz_1e21_V_per_m2": -31.3, "asymmetry": 0.66}, "Se2": {"Vzz_1e21_V_per_m2": 49.3, "asymmetry": 0.91}, "Se3": {"Vzz_1e21_V_per_m2": 51.2, "asymmetry": 0.91}}}, "ground_state": {"method": "r²SCAN+rVV10", "program": "dft", "energy_above_hull_meV_per_atom": 0, "magnetic_order": "none"}, "notes_on_the_results": {"notes": ["Among the atoms of B, Vzz lies along 2 different directions.", "By Löwdin's projections, B's p orbital along the axis of Vzz holds 0.80 electrons, and the two across it 0.77 each on average. These counts move charge from anions to cations, so they compare only between sites with like neighbours, and to about 0.03 electron. In our tests an imbalance of under 0.2 electron followed the gradient poorly.", "Where the asymmetry is near 1, Vzz's sign and axis say little."]}, "run_times": {"this_property": ["r²SCAN+rVV10 single point with electric field gradients (20 atoms, 90 k-points): 18 s on 16 vCPUs (AMD EPYC).", "r²SCAN+rVV10 single point (20 atoms, 90 k-points): 28 s on 16 vCPUs (AMD EPYC).", "Together these used 12 vCPU-minutes."]}}